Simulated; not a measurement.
{"fragment": "cyclo[CH2CH2CH2CH2CH2CH2CH2CH]", "formula": "C8H15", "face": "Pt(111)", "about": "Part of a network of reactions for the thermal atomic layer deposition of Pt on itself. The slab was cut from the crystal at rev-vdW-DF2's lattice (a = 3.954 Å), and is 6.8 Å thick, with its lowest 50% of atoms held. In rev-vdW-DF2's tests of this slab with Cl, CO and an adatom, a finer k-mesh than the energies' moved an energy of adsorption by up to 0.02 eV (1.5%), a wider cell (where the site was the same) by 0.03 eV (1.7%), and more held layers by 0.04 eV (2.7%), where the percentages are of those energies' mean size.", "method": "Plane-wave PAW DFT. rev-vdW-DF2 made the structures and vibrations, from starts that learned potentials proposed, and r²SCAN+rVV10, optB88-vdW and RPBE are single points on those structures. optB88-vdW is close kin to rev-vdW-DF2, so their agreement shows little, and RPBE has no dispersion, so it binds large fragments too weakly. A star marks what is adsorbed. Each fragment is alone in its cell on a clean face, where a film that grows is crowded and rough. Energies are electronic, with no zero-point energy unless they say so. The slab is Pt76, with its lowest 38 atoms held, in a cell of 1.29 nm² by 25 Å, with a dipole correction. Its k-mesh is 2×2 shifted for structures and 3×3 shifted for energies, which are extrapolated from a Gaussian smearing of 0.2 eV. Each energy had a search for lower electronic states. rev-vdW-DF2's also tested for a magnet, and the other methods have spin only where it found one. Free molecules and solids were relaxed in rev-vdW-DF2 too, in cells and meshes of their own, and each method has one cutoff for them and the slab. Atoms count as bonded within 1.22 times the sum of their covalent radii plus 0.1 Å, and hollows of different stacking aren't told apart. Wavenumbers are with the slab held still, so by the reduced mass the stretch of a bond to one of its atoms is too low, by up to about half where that atom is much the lighter.", "search": "The learned potential PET-MAD relaxed 112 starts, which were made by docking it at random sites. It then tried 96 changes to the lowest. Another learned potential relaxed 144 more starts. DFT relaxed 5 of the proposed structures.", "known_errors": ["Against 9 binding energies of H, O and small molecules on Ru, Rh and Ir, derived from measurements, the mean absolute error was 0.33 eV (29% of the mean size) in rev-vdW-DF2, 0.49 (43%) in r²SCAN+rVV10, 0.33 (29%) in optB88-vdW and 0.29 (25%) in RPBE. In rev-vdW-DF2, all of them were too strong. RPBE's error is mostly that of NH₃ and two alkanes, which it binds too weakly or not at all. In rev-vdW-DF2, 7 differences between them of over 0.2 eV (0.61 on average) were 25% off, and 100% had the right sign. So rev-vdW-DF2 missed our pass mark (0.2 eV and 25%, with differences under 50% off and 85% right in sign). Trends between faces are barely tested. No measured case had a halogen, a precursor or a large ligand, or was on Mo or a compound.", "A random 75 early fragments were searched again, about three times as hard and from another seed. In rev-vdW-DF2 that found a state over 0.1 eV lower (3% of a mean formation energy) in 6 of them, by at most 0.8 eV. The larger ones among them had had about 50 to 65 starts on PET-MAD, where later ones have 112."], "first_starts_that_became_something_else_on_PET-MAD": {"cyclo[CH2CH2CH2CH2CH2CH2CHCH]* + H*": 3}, "formation_energy_eV": {"reaction": "8 CH4(g) → cyclo[CH2CH2CH2CH2CH2CH2CH2CH]* + 8.5 H2(g)", "rev-vdW-DF2": 5.02, "r²SCAN+rVV10": 5.51, "optB88-vdW": 4.92, "RPBE": 7.66, "range": "2.74 eV, 47% of their mean size (0.59 eV without RPBE)", "signs": "agree"}, "in_rev-vdW-DF2": {"bonded": "C to 1 Pt", "bonds_to_the_slab_Å": {"C1–Pt(s)": [2.12]}, "own_bonds_Å": {"C1–C3": 1.52, "C3–C6": 1.55, "C6–C9": 1.53, "C9–C12": 1.53, "C12–C15": 1.54, "C15–C18": 1.53, "C1–C21": 1.52, "C18–C21": 1.52}, "bader_charge_e": 0.14, "bader_charges_e": {"C1": -0.04, "C3": 0.03, "C6": 0.04, "C9": 0.06, "C12": 0.04, "C15": 0.04, "C18": 0.03, "C21": 0.04}, "work_function_eV": {"clean": 5.95, "with_it": 5.1}, "d_band_centre_of_the_bonded_atoms_when_clean_eV": -2.18, "largest_move_of_a_slab_atom_Å": 0.24, "wavenumbers_cm-1": "29 42 56 77 143 156 215 232 259 276 322 347 416 477 517 559 693 740 774 783 832 856 875 932 944 965 998 1018 1050 1076 1085 1111 1116 1145 1182 1208 1230 1241 1249 1270 1289 1310 1322 1327 1335 1344 1347 1355 1385 1400 1430 1433 1443 1454 2551 2813 2872 2893 2897 2908 2916 2920 2929 2934 2939 2952 2960 2968 2969", "poses_and_their_eV_above_it_on_the_structures_mesh": [["C to 1 Pt", 0.0], ["C to 1 Pt", 0.02], ["C to 1 Pt", 0.07]], "structure_Å": "C1 0.00 0.00 2.36; H2 1.10 0.07 2.46; C3 -0.62 1.30 2.86; H4 -0.08 2.14 2.37; H5 -1.67 1.39 2.53; C6 -0.55 1.49 4.39; H7 0.24 0.85 4.82; H8 -0.23 2.53 4.59; C9 -1.88 1.27 5.13; H10 -1.74 1.60 6.18; H11 -2.63 1.95 4.70; C12 -2.46 -0.15 5.15; H13 -1.75 -0.84 5.63; H14 -3.34 -0.12 5.82; C15 -2.91 -0.71 3.79; H16 -3.16 0.12 3.10; H17 -3.85 -1.27 3.91; C18 -1.91 -1.67 3.12; H19 -2.28 -1.87 2.08; H20 -1.97 -2.65 3.62; C21 -0.44 -1.28 3.05; H22 -0.06 -1.20 4.09; H23 0.12 -2.13 2.62; Pt(s) -0.12 -0.11 0.24"}, "run_times": ["a search for a fragment's poses with the learned potential PET-MAD (99 atoms): 553 s on 16 vCPUs (Intel Xeon).", "relaxations with a learned potential, and not DFT (99 atoms): 31 s on one shared H100.", "rev-vdW-DF2 relaxation of a slab, 6 runs (76 to 99 atoms): 85 to 449 s each on 16 vCPUs (AMD EPYC, Intel Xeon).", "rev-vdW-DF2 single point on a slab, with a search for lower electronic states, 3 runs (76 to 99 atoms): 26 to 2,562 s each on 16 vCPUs (AMD EPYC, Intel Xeon).", "r²SCAN+rVV10 single point on a slab, with a search for lower electronic states, 2 runs (76 to 99 atoms): 201 to 367 s each on 16 vCPUs (AMD EPYC, Intel Xeon).", "optB88-vdW single point on a slab, with a search for lower electronic states, 2 runs (76 to 99 atoms): 106 to 170 s each on 16 vCPUs (AMD EPYC, Intel Xeon).", "RPBE single point on a slab, with a search for lower electronic states, 2 runs (76 to 99 atoms): 88 to 130 s each on 16 vCPUs (Intel Xeon).", "rev-vdW-DF2 force constants of an adsorbate by finite differences in the DFT code, 4 runs (99 atoms): 869 to 1,762 s each on 16 vCPUs (AMD EPYC, Intel Xeon)."]}